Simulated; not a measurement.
{"formula": "RbCdSbF6", "space_group": "P3", "property": "effective masses", "method": {"name": "r²SCAN without spin–orbit coupling or phonons, as the bare bands' conductivity masses, averaged over each edge's carriers at 300 K", "program": "The DFT code and BoltzTraP2 26.3.1", "known_error": "We have no test on bands as narrow as its holes', whose masses depend strongly on the functional, and whose real carriers often hop as small polarons, while in our tests the electrons' masses of 12 semiconductors were 8% off HSE06's."}, "notes": ["A carrier's mass is the harmonic mean over directions.", "The distance to the next band is the least at one k-point, among the states within 0.1 eV of the edge.", "Spin–orbit coupling on its heavy atoms can change the masses markedly.", "Coordinates of k are in the reciprocal axes of the conventional cell.", "The remaining notes are on the crystal's structure and ground state.", "The gap of a halide in r²SCAN is typically 25 to 35% too narrow, by our tests."], "caution": "Some of these results are doubtful; see the notes after them.", "values": {"electron_mass_mₑ": 2.1, "electron_masses_by_direction_mₑ": {"in the ab plane": 3.1, "along c": 1.3}, "electron_density_of_states_mass_mₑ": 4.0, "effective_density_of_conduction_states_at_300_K_per_cm3": 2e+20, "conduction_bottom_at": "M", "distance_to_the_next_conduction_band_eV": 1.11, "hole_mass_mₑ": 7.9, "hole_masses_by_direction_mₑ": {"in the ab plane": 11, "along c": 5.0}, "hole_density_of_states_mass_mₑ": 14, "effective_density_of_valence_states_at_300_K_per_cm3": 1.3e+21, "valence_top_at": "L", "distance_to_the_next_valence_band_eV": 1.57}, "structure": {"cell": {"a": 6.173, "c": 4.627}, "sites": [["Rb", "1a", 0, 0, 0], ["Cd", "1b", "1/3", "2/3", 0.3709], ["Sb", "1c", "2/3", "1/3", 0.4459], ["F", "3d", 0.0336, 0.3215, 0.5544], ["F", "3d", 0.4531, 0.3962, 0.1546]], "relaxed_in": "r²SCAN", "starting_structure": "a calculated one from the Alexandria database"}, "ground_state": {"method": "r²SCAN", "program": "dft", "energy_above_hull_meV_per_atom": 94, "magnetic_order": "none"}, "notes_on_the_results": {"notes": ["HSE06 puts the valence top near k = (0.67, −0.33, 0.49), so the holes' masses may differ from these.", "The remaining notes are on the crystal's structure and ground state.", "The crystal's relaxation moved far from the starting structure."]}, "run_times": {"this_property": ["r²SCAN single point with band energies (9 atoms, 80 k-points, bands at 74 k-points): 24 s on 4 vCPUs (Intel Xeon).", "r²SCAN single point with band energies, 4 runs (9 atoms, 80 k-points): from 4 s (bands at 158 k-points) to 23 s (bands at 320 k-points) on 16 vCPUs, summing to 51 s.", "BoltzTraP2, band interpolation and Boltzmann transport (9 atoms, 2 bands, 489 irreducible k-points): 8 s on 4 vCPUs (Intel Xeon).", "Together these used 16 vCPU-minutes."]}}